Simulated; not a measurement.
{"formula": "ScVO3", "space_group": "Pnma", "property": "dielectric response", "method": {"name": "r²SCAN+U (U = 1 eV on V) finite displacements for the vibrations and the Born charges, by forces and Berry phases, and HSE06 perturbation theory for the electronic permittivity, at 0 K, in its magnetic order", "program": "dft", "known_error": "In our tests of this method on magnetic insulators in which HSE06 gave a value, most of them with a U, the electronic permittivity was typically 5% from the measured one (12 crystals, whose mean errors reached 10%), and the static one typically 7% (15, many measured at room temperature, whose mean errors reached 21%)."}, "notes": ["Perturbation theory here doesn't take r²SCAN with spin, so the electronic permittivity is HSE06's, on the same structure.", "The indices and the reflectance, at normal incidence, hold well below the gap and above the vibrations, and the polarisability is by Clausius and Mossotti's relation. A single permittivity is a mean over directions, and the single index and the reflectance follow from the mean electronic permittivity. The principal indices are listed lowest first, and the birefringence is their spread.", "Tensors have x along a and y in the plane of a and b, and a Born tensor is that of the atom at its site's listed position, with a row for each direction of the field. An element's sites are numbered in the structure's order.", "The listed frequencies are harmonic, at Γ and transverse, with each degenerate set given once. Stability away from Γ wasn't calculated.", "The remaining notes are on the crystal's structure and ground state.", "In our tests on oxides, the gap in r²SCAN with a U missed measured ones by 0.5 eV on average, and was about as often too wide as too narrow.", "r²SCAN+U can choose the wrong magnetic order, or give one to a crystal that really has none."], "caution": "Some of these results are doubtful; see the notes after them.", "structure": {"cell": {"a": 5.336, "b": 7.692, "c": 5.035}, "sites": [["Sc", "4c", 0.0662, 0.25, 0.4787], ["V", "4a", 0, 0, 0], ["O", "4c", 0.43, 0.25, 0.6444], ["O", "8d", 0.1946, 0.5746, 0.6868]], "relaxed_in": "r²SCAN+U (U = 1 eV on V)", "starting_structure": "a calculated one from the Materials Project"}, "values": {"static_permittivity": 20.9, "electronic_permittivity": 5.0, "ionic_permittivity": 15.9, "refractive_index": 2.24, "principal_refractive_indices": [2.112, 2.271, 2.319], "birefringence": 0.207, "reflectance_below_the_gap": 0.146, "electronic_polarisability_Å3_per_formula_unit": 7.05, "static_permittivity_tensor": [[20.6, 0, 0], [0, 19.3, 0], [0, 0, 22.8]], "electronic_permittivity_tensor": [[5.38, 0, 0], [0, 4.46, 0], [0, 0, 5.16]], "born_charges_e": [{"site": "Sc", "mean": 3.95, "tensor": [[4.24, 0, 0.12], [0, 3.4, 0], [0.21, 0, 4.22]]}, {"site": "V", "mean": 3.57, "tensor": [[3.87, 0.03, 0.52], [0.1, 3.0, 0.48], [0.65, 0.79, 3.83]]}, {"site": "O1", "mean": -2.39, "tensor": [[-2.06, 0, -0.56], [0, -2.59, 0], [-0.51, 0, -2.52]]}, {"site": "O2", "mean": -2.56, "tensor": [[-3.02, 0.3, 0.66], [0.35, -1.9, 0.07], [0.39, 0.06, -2.77]]}], "infrared_active_frequencies_cm-1": [136, 176, 202, 226, 231, 246, 270, 302, 328, 335, 340, 360, 392, 416, 417, 441, 445, 471, 496, 503, 530, 550, 580, 581, 619], "permittivity_that_each_adds": [2.04, 0.59, 0.19, 1.0, 3.13, 1.46, 0.01, 0.22, 0.1, 0.84, 0.03, 1.59, 0.05, 1.58, 0.1, 0.02, 0.61, 0.18, 0.51, 0.93, 0.0, 0.32, 0.13, 0.01, 0.29], "other_optical_frequencies_cm-1": [111, 148, 154, 174, 181, 198, 221, 248, 272, 274, 294, 316, 335, 350, 358, 365, 382, 413, 432, 443, 451, 480, 489, 495, 505, 543, 573, 593, 597, 616, 676, 685], "highest_polar_longitudinal_frequency_cm-1": 780}, "ground_state": {"method": "r²SCAN+U", "program": "dft", "energy_above_hull_meV_per_atom": 35, "magnetic_order": "antiferromagnetic"}, "notes_on_the_results": {"notes": ["Of the 15.9 that the ions add to the mean permittivity, 3.13 comes from the vibration at 231 cm⁻¹ (kinetic energy 54% Sc, 36% O and 10% V), 2.04 from that at 136 cm⁻¹ (59% O, 29% V and 12% Sc) and 1.59 from that at 360 cm⁻¹ (65% O and 30% V). The polar vibrations' mean frequency, weighted by what each adds and taken over inverse squares, is 238 cm⁻¹.", "The lowest optical vibration's kinetic energy is 51% O, 28% V and 21% Sc, and the highest one's 100% O.", "Where the gap without exact exchange is narrow or closed, as it is here, HSE06's electronic permittivity can be far off.", "The structure's symmetry forbids piezoelectricity.", "For comparison, the crystal was relaxed again and calculated wholly in PBEsol, with a U of 2.4 eV on V. Its volume there is 1.2% smaller. That gives a mean electronic permittivity of 6.87 and a static one of 23.1, with the lowest vibration at 98 cm⁻¹. That relaxation, and any run in PBEsol with phonons or Berry phases, count in this record's times, but not in its values."]}, "run_times": {"this_property": ["r²SCAN+U finite-difference Γ-point phonons with their ground state (20 atoms, 96 k-points, spin-polarised): 27 min on 16 vCPUs (AMD EPYC).", "r²SCAN+U single point with Berry-phase polarisation, 18 runs (20 atoms, 280 k-points, spin-polarised): 2.4 to 4.9 min each on 16 vCPUs, summing to 73 min.", "HSE06 single point (20 atoms, 36 k-points, spin-polarised): 7.0 min on 16 vCPUs (AMD EPYC).", "HSE06 DFPT permittivity and Born charges with their ground state (20 atoms, 36 k-points, 144-point k-mesh for the field's response in a reduced basis, 18-point k-mesh for the exact exchange in that response, spin-polarised): 69 min on 32 vCPUs (AMD EPYC).", "PBEsol+U single point, 4 runs (20 atoms, spin-polarised): from 9 s (24 k-points, light settings) to 26 s (54 k-points) on 4 vCPUs (AMD EPYC), summing to 66 s.", "PBEsol+U single point (20 atoms, 200 k-points, spin-polarised): 23 s on 16 vCPUs (AMD EPYC).", "PBEsol+U search for the lowest filling of the orbitals, 2 runs (20 atoms, 18 k-points, spin-polarised, light settings): 6 to 56 s each on 4 vCPUs (AMD EPYC).", "PBEsol+U relaxation (20 atoms, 54 k-points, spin-polarised, 6 steps): 17 s on 16 vCPUs (AMD EPYC).", "PBEsol+U single point with band energies, 3 runs (20 atoms, 200 k-points, spin-polarised): from 14 s (bands at 31 k-points) to 28 s (bands at 99 k-points) on 16 vCPUs (AMD EPYC), summing to 57 s.", "PBEsol+U DFPT Γ-point phonons, permittivity and Born charges with their ground state (20 atoms, 96 k-points, 192-point k-mesh for the field's response in a reduced basis, spin-polarised): 28 min on 16 vCPUs (AMD EPYC).", "Together these used 74 vCPU-hours."]}}